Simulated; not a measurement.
{"formula": "Rb2ScNpTe4", "space_group": "P2/m", "property": "magnetic ordering temperature, exchange couplings and magnons", "method": {"name": "r²SCAN linear response, with a classical Monte Carlo", "program": "The DFT code and UppASD 6.0.2", "known_error": "Our tests had too few crystals with such spins to give its error."}, "notes": ["These values belong to the calculated collinear order, which may well not be the real one, and another order would have others.", "The spins are turned slightly, with all the electrons free to relax, and the energy is mapped on E = −Σ J e·e over pairs of unit vectors, so a positive J favours parallel spins.", "The response is on a k-mesh of 48 points, with 172 empty bands and a smearing of 0.05 eV.", "The Curie–Weiss temperature is much rougher than an ordering temperature, and can have the wrong sign where couplings compete.", "With the same couplings, quantum spins S would have mean-field and Curie–Weiss temperatures (S + 1)/S times as large as these classical ones.", "The remaining notes are on the crystal's structure and ground state.", "A partly filled 5f shell has several states in r²SCAN, and a calculation can end in one that is up to 0.1 eV per atom above the lowest, with another gap and another ranking of the magnetic orders.", "The ground state's moments on neptunium are the spins alone, without the orbital moments that spin–orbit coupling brings. The real moments on neptunium, and their order, may be quite different, or they may vanish.", "The ground state's two gaps alone don't show whether spin–orbit coupling has inverted the bands.", "With moments on an open 5f shell, the gap in r²SCAN+rVV10 was typically one to two thirds of HSE06's in our tests, both without spin–orbit coupling, which may narrow them.", "With spin–orbit coupling a gap in r²SCAN+rVV10 is usually too narrow, unless the bands are inverted, so it needn't be nearer the real one than the gap without.", "r²SCAN+rVV10 can choose the wrong magnetic order, or give one to a crystal that really has none."], "caution": "Some of these results are doubtful; see the notes after them.", "values": {"neel_temperature_K": null}, "structure": {"cell": {"a": 7.727, "b": 4.456, "c": 8.809, "beta": 106.99}, "sites": [["Rb", "1a", 0, 0, 0], ["Rb", "1e", 0.5, 0.5, 0], ["Sc", "1f", 0, 0.5, 0.5], ["Np", "1g", 0.5, 0, 0.5], ["Te", "2m", 0.2168, 0, 0.6951], ["Te", "2n", 0.2501, 0.5, 0.2979]], "relaxed_in": "r²SCAN+rVV10", "starting_structure": "a calculated one from the Alexandria database"}, "ground_state": {"method": "r²SCAN+rVV10", "program": "dft", "energy_above_hull_meV_per_atom": 18, "magnetic_order": "antiferromagnetic"}, "notes_on_the_results": {"notes": ["Because of the f moments of Np, none of the figures below is given as a value.", "In this calculation it is an insulator. Its spins are Np 4.00 μB, with what they induce around them. Spin–orbit coupling is left out, and the functional describes the f moments of Np badly, so what follows may be far from the truth.", "The chief couplings in meV, each with the first atom's number of such neighbours and how their spins lie: Np–Np +1.65 (2 at 4.46 Å, parallel), +0.08 (2 at 7.73 Å, opposed), +0.12 (2 at 8.92 Å, parallel), +0.06 (4 at 8.92 Å, opposed).", "All of one atom's couplings add up to: Np +3.13 meV. In such a sum each counts as positive where it favours this order. The model fades them out between 7 and 14 Å, and each sum is of the faded ones, though the chief couplings are given whole. In the model, parallel spins lie 0.36 meV per spin below this order, with the structure held.", "Cooled in UppASD, the model ends in another collinear order, 0.36 meV per spin below this order. That gain is 18.9% of the cooled state's energy. In that state the Np–Np pairs at 7.73 Å that are opposed in this order have a mean cosine of +1.00, and the Np–Np pairs at 8.92 Å that are opposed in this order have a mean cosine of +1.00.", "In a classical Monte Carlo (UppASD) the cooled state orders at 5.3 K, against 15 K in mean field. That state isn't the collinear order that was calculated. In one direction its order has next to no stiffness, since its layers or chains are hardly coupled or since couplings cancel, and a lone layer or chain of such spins never quite orders. So the Monte Carlo's figure is only an estimate: the temperature at which the order spreads across the finite sample that was simulated, or across one of its layers. Whether and where the real crystal orders would depend on its anisotropy and on quantum fluctuations, which are left out. The Curie–Weiss temperature is +15 K for these classical spins.", "In our tests this response put near neighbours' couplings up to about 4 meV too far in favour of the order that it started from. With couplings as weak as these, that can decide whether the order is stable, and raise its temperature and its magnons' energies and speeds."]}, "run_times": {"this_property": ["r²SCAN single point (16 atoms, 30 k-points, spin-polarised, light settings): 32 s on 16 vCPUs (Intel Xeon).", "r²SCAN single point with exchange couplings (16 atoms, 48 k-points, spin-polarised): 9.1 min on 32 vCPUs (Intel Xeon).", "UppASD, classical Heisenberg Monte Carlo temperature scan with the model's ground state (2 spins and 38 couplings per cell, supercells of some thousands of spins): 42 s on 16 vCPUs (AMD EPYC).", "Together these used 5.2 vCPU-hours."]}}